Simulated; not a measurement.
{"formula": "YOCl", "space_group": "P4/nmm", "property": "phonon spectrum", "method": {"name": "harmonic phonons by finite displacements in r²SCAN", "program": "The DFT code for the forces and phonopy 4.13 for the interpolation, with our own scripts for the force constants and sums", "known_error": "In our tests of r²SCAN on insulators without moments, the highest optical frequency at Γ, without any longitudinal shift, was typically 1.3% from the measured one (91 crystals) and the entropy at 298 K 1.2% (62), with nine in ten within about 6 and 4%, but one soft polar mode was 30% too low."}, "notes": ["The force constants are from frozen waves at 12 distinct wavevectors, on a superlattice that is at least 13 Å across.", "The LO–TO splitting is from Born charges and ε∞ found by perturbation theory with r²SCAN.", "The optical frequencies at Γ are without the shift of the longitudinal modes.", "The sums over the modes are given whether or not the crystal survives to each temperature, and leave out anharmonicity and thermal expansion.", "An instability between the calculated wavevectors could be missed, as could a weak one to a uniform strain.", "The Debye temperature is that of a Debye spectrum with the same mean frequency, and can lie far from the usual one, which rests on the sound waves.", "The dispersion's lines are in the reciprocal axes of the conventional cell, and run from Γ up to the wave that doubles the primitive cell. A point with * is interpolated, which is least sure for the lowest branches, and can make a real mode imaginary. At ζ = 0 the longitudinal modes have their shift for that direction.", "The remaining notes are on the crystal's structure and ground state.", "A real form can lie above another if it is made at high pressure or temperature. DFT can also misrank two forms, as r²SCAN puts rutile above anatase, and hcp Co above bcc.", "The gap in r²SCAN is typically 20 to 30% too narrow, by our tests."], "structure": {"origin_choice": 2, "cell": {"a": 3.888, "c": 6.717}, "sites": [["Y", "2c", 0.25, 0.25, 0.166], ["O", "2a", 0.75, 0.25, 0], ["Cl", "2c", 0.25, 0.25, 0.6305]], "relaxed_in": "r²SCAN", "starting_structure": "a measured one from the Crystallography Open Database"}, "values": {"has_imaginary_modes": false, "highest_frequency_cm-1": 608, "optical_frequencies_at_gamma_cm-1": [100, 100, 155, 155, 160, 192, 192, 207, 258, 370, 370, 376, 510, 524, 524], "highest_longitudinal_frequency_at_gamma_cm-1": 588, "frequencies_at_zone_boundary_cm-1": {"Z": [46, 46, 69, 89, 89, 156, 156, 177, 191, 191, 238, 268, 370, 370, 377, 524, 524, 589], "M": [66, 66, 152, 152, 158, 158, 198, 198, 211, 211, 263, 263, 335, 335, 366, 366, 608, 608], "R": [93, 93, 127, 127, 133, 133, 148, 148, 220, 220, 256, 256, 409, 409, 456, 456, 533, 533], "A": [104, 104, 141, 141, 166, 166, 192, 192, 208, 208, 263, 263, 335, 335, 367, 367, 602, 602], "X": [127, 127, 128, 128, 133, 133, 152, 152, 209, 209, 245, 245, 407, 407, 456, 456, 538, 538]}, "dispersion_cm-1": {"(ζ, 0, 0)": {"ζ = 0": [0, 0, 0, 100, 146, 155, 155, 160, 192, 192, 207, 258, 370, 376, 510, 524, 524, 545], "ζ = 1/8*": [29, 41, 63, 106, 143, 154, 155, 171, 189, 195, 210, 252, 376, 377, 492, 519, 534, 545], "ζ = 1/4": [64, 77, 107, 120, 144, 146, 150, 180, 197, 208, 219, 237, 379, 397, 464, 506, 540, 543], "ζ = 3/8*": [99, 106, 121, 136, 137, 142, 147, 167, 203, 220, 235, 235, 388, 425, 434, 484, 540, 540], "ζ = 1/2": [127, 127, 128, 128, 133, 133, 152, 152, 209, 209, 245, 245, 407, 407, 456, 456, 538, 538]}, "(ζ, ζ, 0)": {"ζ = 0": [0, 0, 0, 100, 146, 155, 155, 160, 192, 192, 207, 258, 370, 376, 510, 524, 524, 545], "ζ = 1/8*": [43, 53, 86, 96, 150, 155, 165, 173, 190, 196, 215, 247, 365, 376, 482, 505, 545, 555], "ζ = 1/4": [84, 92, 105, 124, 136, 160, 177, 185, 200, 216, 231, 239, 351, 376, 436, 449, 572, 578], "ζ = 3/8*": [72, 86, 140, 143, 152, 167, 176, 190, 209, 221, 249, 258, 340, 370, 375, 389, 597, 599], "ζ = 1/2": [66, 66, 152, 152, 158, 158, 198, 198, 211, 211, 263, 263, 335, 335, 366, 366, 608, 608]}, "(0, 0, ζ)": {"ζ = 0": [0, 0, 0, 100, 100, 155, 155, 192, 192, 207, 235, 258, 370, 370, 376, 524, 524, 588], "ζ = 1/8*": [16, 16, 24, 98, 98, 155, 155, 192, 192, 202, 236, 260, 370, 370, 376, 524, 524, 588], "ζ = 1/4*": [30, 30, 46, 95, 95, 155, 155, 192, 192, 192, 238, 264, 370, 370, 377, 524, 524, 589], "ζ = 3/8*": [41, 41, 63, 91, 91, 156, 156, 181, 191, 191, 238, 267, 370, 370, 377, 524, 524, 589], "ζ = 1/2": [46, 46, 69, 89, 89, 156, 156, 177, 191, 191, 238, 268, 370, 370, 377, 524, 524, 589]}}, "density_of_states": {"bin_width_cm-1": 40, "percent_of_modes": [1, 4, 13, 17, 12, 13, 7, 0, 2, 10, 5, 4, 2, 5, 5, 0]}, "mean_frequency_cm-1": 261, "mean_frequency_by_element_cm-1": {"Y": 177, "O": 442, "Cl": 164}, "debye_temperature_of_the_mean_frequency_K": 501, "widest_gap_cm-1": 67, "branch_groups": [{"branches": 12, "range_cm-1": [0, 268], "kinetic_energy_percent": {"Cl": 49, "Y": 48}}, {"branches": 6, "range_cm-1": [335, 608], "kinetic_energy_percent": {"O": 94}}], "zero_point_energy_meV_per_atom": 48.6, "vibrational_free_energy_meV_per_atom": {"50 K": 48, "100 K": 46, "200 K": 33, "298 K": 10, "600 K": -98, "1000 K": -299}, "vibrational_entropy_J_per_K_mol_atoms": {"50 K": 2.0, "100 K": 7.4, "200 K": 17.8, "298 K": 25.8, "600 K": 41.8, "1000 K": 54.2}, "isochoric_heat_capacity_J_per_K_mol_atoms": {"50 K": 4.6, "100 K": 11.4, "200 K": 18.4, "298 K": 21.3, "600 K": 23.9, "1000 K": 24.6}, "isochoric_specific_heat_at_298_K_J_per_g_K": 0.456, "mean_on_site_force_constant_N_per_m": {"Y": 203, "O": 195, "Cl": 64}, "rms_displacement_along_one_axis_at_298_K_Å": {"Y": 0.078, "O": 0.082, "Cl": 0.114}, "rms_displacement_along_one_axis_at_0_K_Å": {"Y": 0.037, "O": 0.053, "Cl": 0.058}, "rms_displacement_by_axis_at_298_K_Å": {"Y": {"c": 0.089, "perpendicular to c": 0.072}, "O": {"c": 0.101, "perpendicular to c": 0.071}, "Cl": {"c": 0.104, "perpendicular to c": 0.119}}}, "ground_state": {"method": "r²SCAN", "program": "dft", "energy_above_hull_meV_per_atom": 17, "magnetic_order": "none"}, "notes_on_the_results": {"notes": ["The zone's boundary is listed only where a wave doubles the cell. The softest mode there has 86% of its kinetic energy on Y and 13% on O, and moves the atoms mostly perpendicular to c. Y moves furthest.", "The remaining notes are on the crystal's structure and ground state.", "The crystal lies 17 meV per atom above another structure of this formula, one from the Materials Project in space group R-3m."]}, "run_times": {"this_property": ["r²SCAN single point, 20 runs: from 7 s (6 atoms, 128 k-points) to 18 s (12 atoms, 64 k-points) on 4 vCPUs (AMD EPYC), summing to 4.5 min.", "r²SCAN single point, 18 runs (24 atoms, 32 k-points): 9 to 15 s each on 16 vCPUs (AMD EPYC), summing to 3.5 min.", "r²SCAN DFPT permittivity and Born charges with their ground state (6 atoms, 100 k-points, further k-points of its own for the field's response): 13 s on 4 vCPUs (AMD EPYC).", "phonopy, phonon spectrum and thermal properties from given force constants (6 atoms): 2 s on 4 vCPUs (AMD EPYC).", "phonopy, phonon density of states from given force constants (6 atoms): 2 s on 4 vCPUs (AMD EPYC).", "phonopy, phonon dispersion from given force constants (6 atoms): 2 s on 4 vCPUs (AMD EPYC).", "Together these used 75 vCPU-minutes."]}}